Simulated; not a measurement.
{"formula": "Pb7O4(BO3)Br3", "space_group": "C2/c", "property": "relaxed structure and ground state", "method": {"name": "revPBE", "program": "dft", "in_general": "The crystal is relaxed with density functional theory in a plane-wave PAW code, using revPBE, a GGA functional, with spin. DFT starts from a learned potential's guess (PET-MAD or PET-OMat) where that lies near the starting structure, and from the starting structure too where the guess goes far. A few collinear magnetic orders are tried wherever a moment survives, and the relaxation keeps the starting symmetry unless such an order lowers it. All this is at 0 K, for perfectly ordered crystals, without zero-point energy, spin–orbit coupling, a Hubbard U or long-range dispersion forces.", "caveats": ["Spin–orbit coupling, which is left out, may narrow this gap. In our tests on 186 insulators with lead, pooled over methods from PBE and r²SCAN to hybrids and G₀W₀, it took 0.3 eV off the gap in the median, and up to 1.4."]}, "structure": {"cell": {"a": 17.499, "b": 9.216, "c": 22.792, "beta": 99.15}, "sites": [["Pb", "8f", 0.0311, 0.1523, 0.9528], ["Pb", "8f", 0.0371, 0.2436, 0.1112], ["Pb", "8f", 0.1061, 0.463, 0.5146], ["Pb", "8f", 0.1097, 0.371, 0.6741], ["Pb", "8f", 0.1562, 0.239, 0.2857], ["Pb", "8f", 0.1812, 0.0713, 0.577], ["Pb", "8f", 0.2413, 0.1596, 0.8564], ["B", "8f", 0.2156, -0.0173, 0.7153], ["O", "8f", 0.0145, 0.3474, 0.0183], ["O", "8f", 0.0632, 0.0448, 0.0517], ["O", "8f", 0.0997, 0.2626, 0.585], ["O", "8f", 0.1378, 0.4283, 0.1202], ["O", "8f", 0.1901, 0.1455, 0.1853], ["O", "8f", 0.2305, 0.0267, 0.2779], ["O", "8f", 0.2239, 0.1109, 0.6857], ["Br", "4c", 0.25, 0.25, 0], ["Br", "4e", 0, 1.0519, 0.25], ["Br", "8f", 0.061, 0.4497, 0.8481], ["Br", "8f", 0.1707, 0.1472, 0.4159]], "relaxed_in": "revPBE", "starting_structure": "a measured one from the Crystallography Open Database", "before_relaxation": {"space_group": "C2/c", "cell": {"a": 16.197, "b": 8.928, "c": 21.278, "beta": 97.88}, "sites": [["Pb", "8f", 0.0327, 0.1523, 0.9465], ["Pb", "8f", 0.0384, 0.2387, 0.1143], ["Pb", "8f", 0.1122, 0.4602, 0.5144], ["Pb", "8f", 0.1144, 0.3654, 0.6833], ["Pb", "8f", 0.1393, 0.2347, 0.2827], ["Pb", "8f", 0.1901, 0.0647, 0.5756], ["Pb", "8f", 0.2295, 0.1655, 0.8533], ["B", "8f", 0.2165, 0.0036, 0.716], ["O", "8f", 0.0158, 0.3455, 0.0181], ["O", "8f", 0.066, 0.0442, 0.0491], ["O", "8f", 0.1024, 0.2611, 0.5892], ["O", "8f", 0.1428, 0.4212, 0.1253], ["O", "8f", 0.1899, 0.1037, 0.1706], ["O", "8f", 0.2286, 0.0388, 0.279], ["O", "8f", 0.2336, 0.1463, 0.6986], ["Br", "4c", 0.25, 0.25, 0], ["Br", "4e", 0, 0.9516, 0.25], ["Br", "8f", 0.0765, 0.4611, 0.8505], ["Br", "8f", 0.1693, 0.1418, 0.417]]}}, "values": {"volume_Å3_per_atom": 25.2, "density_g_per_cm3": 6.64, "formation_energy_eV_per_atom": -1.239, "band_gap_eV": 2.35, "least_direct_gap_eV": 2.38, "magnetic_order": "none"}, "measured": ["The calculation began from the structure of COD 4336254 (Dong et al., Inorganic Chemistry, 2013, doi:10.1021/ic401655h)."], "notes_on_the_results": {"notes": ["Relaxed Pb₇O₄(BO₃)Br₃: space group C2/c, 72 atoms in the primitive cell, 25.20 Å³ per atom, 6.64 g/cm³", "Neighbours: Pb1 has 4 O at 2.38 to 2.53 Å, 8 Pb at 3.69 to 4.10 Å and 3 Br (1 at 3.73, 1 at 3.87 and 1 at 3.91 Å). Pb2 and Pb6 have 3 O at 2.29 to 2.50 Å, 3 Br at 3.51 to 3.77 Å and 1 Pb at 3.69 to 3.74 Å [more O from 3.07 Å]. Pb3 has 4 O (2 at 2.38, 1 at 2.46 and 1 at 2.58 Å) and 1 Br at 3.70 Å [2 more Br at 3.84 to 3.95 Å]. Pb4 has 3 O (1 at 2.25, 1 at 2.32 and 1 at 2.99 Å, the nearest two 82° apart) and 1 Br at 3.04 Å [PbO₃Br, all to one side, with angles of 71 to 145°; 1 more O at 3.10 Å]. Pb5 has 3 O (1 at 2.37, 1 at 2.51 and 1 at 2.60 Å) and 2 Br at 3.06 and 3.22 Å [1 more Br at 3.71 Å]. Pb7 has 3 O (1 at 2.25, 1 at 2.43 and 1 at 2.47 Å) and 2 Br at 3.36 and 3.45 Å [1 more Br at 4.12 Å]. B has 3 O (1 at 1.38, 1 at 1.40 and 1 at 1.41 Å). O1 and O3 have 4 Pb at 2.25 to 2.53 Å. O2 and O4 have 4 Pb at 2.25 to 2.58 Å. O5 and O7 have 1 B at 1.38 to 1.40 Å and 2 Pb at 2.43 to 2.60 Å. O6 has 1 B at 1.41 Å and 3 Pb (1 at 2.37, 1 at 2.47 and 1 at 2.99 Å). Br1 has 8 Pb at 3.36 to 3.91 Å. Br2 has 4 Pb (2 at 3.22 and 2 at 3.77 Å, the nearest two 115° apart). Br3 has 2 Pb at 3.04 and 3.51 Å (74° apart). Br4 has 5 Pb (1 at 3.06 and 4 at 3.45 to 3.71 Å). The shortest Pb–B distance is 2.89 Å.", "DFT ends in this structure from a learned potential's guess, which lay near the starting structure.", "Formation energy: −1.239 eV per atom, from fcc Pb (space group Fm-3m), α-rhombohedral B (space group R-3m), O₂ molecules and solid Br₂ (space group Cmce).", "Magnetism: no moments survive from a start with parallel spins.", "Band gap (revPBE): 2.35 eV, indirect, from a point near k = (0.33, 0.39, 0.17) to Γ. At their nearest, the two edges' k-points lie 0.30 Å⁻¹ apart. The least direct gap is 2.38 eV, at Γ. Spin–orbit coupling, which is left out, may narrow this gap. In our tests on 186 insulators with lead, pooled over methods from PBE and r²SCAN to hybrids and G₀W₀, it took 0.3 eV off the gap in the median, and up to 1.4. Here k is in the reciprocal axes of the conventional cell."]}, "run_times": {"this_calculation": ["The learned potential PET-MAD, first guess at the structure, which DFT may not use (72 atoms): 17 s on 4 vCPUs (AMD EPYC).", "revPBE single point (72 atoms, 9 k-points, spin-polarised): 57 s on 16 vCPUs (AMD EPYC).", "revPBE relaxation, 3 runs (72 atoms): from 18 s (9 k-points, 2 steps) to 3.9 min (9 k-points, 16 steps) on 16 vCPUs (AMD EPYC), summing to 5.2 min.", "revPBE single point with band energies, 2 runs (72 atoms, 9 k-points): 39 s (bands at 20 k-points) and 61 s (bands at 37 k-points) on 16 vCPUs (AMD EPYC).", "Together these used 2.1 vCPU-hours."]}}